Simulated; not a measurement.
{"formula": "Cu2CoTi3S8", "space_group": "R-3m", "property": "relaxed structure and formation energy", "method": {"name": "r²SCAN", "program": "dft", "known_error": "On magnetic metals in our tests, it missed measured formation enthalpies by 0.08 eV per atom and volumes by 2% on average. Its competing phases and elements may have used any of our builds. Put on one zero, their energies agreed within 0.13 meV per atom in nine of ten, but about one magnetic run in fifty ended in another state."}, "notes": ["A learned potential took the relaxation's first steps, and DFT finished it. No distortion of lower symmetry was looked for, except any that an order of spins or orbitals brings, so the crystal may be unstable against one.", "The hull is built from a list of measured and predicted phases of these elements, in the same method. Most of those were relaxed by a learned potential and then loosely by DFT, which in a few left the potential's cell as it was.", "In our tests the cohesive energies of 22 transition metals missed by 0.4 eV per atom on average, and a compound carries its elements' errors in proportion.", "The states at the Fermi level are averaged over about 0.1 eV.", "A label such as S1 counts that element's sites, in the structure's order.", "Our list of phases has no other structure of this formula, so none was compared.", "The relaxed crystal is itself among the listed phases, one from the Materials Project.", "Without a U, r²SCAN can turn an insulating sulfide or selenide with moments into a metal, as r²SCAN did GaV₄S₈ in our tests, though most such metals had no gap in HSE06 either.", "r²SCAN can give a metal moments that are too large, or that the real one lacks, and can choose the wrong order."], "structure": {"cell": {"a": 6.967, "c": 17.226}, "sites": [["Cu", "6c", 0, 0, 0.3764], ["Co", "3a", 0, 0, 0], ["Ti", "9d", 0.5, 0, 0.5], ["S", "6c", 0, 0, 0.2461], ["S", "18h", 0.1557, 0.8443, 0.0823]], "relaxed_in": "r²SCAN", "before_relaxation": {"source": "a calculated one from the Materials Project", "space_group": "R-3m", "cell": {"a": 6.966, "c": 17.339}, "sites": [["Cu", "6c", 0, 0, 0.3759], ["Co", "3a", 0, 0, 0], ["Ti", "9d", 0.5, 0, 0.5], ["S", "6c", 0, 0, 0.2459], ["S", "18h", 0.1549, 0.8451, 0.0817]]}}, "values": {"formation_energy_eV_per_atom": -1.124, "energy_above_hull_meV_per_atom": 25, "cohesive_energy_eV_per_atom": 4.71, "band_gap_eV": 0.0, "states_at_fermi_level_per_eV_per_atom": 0.36, "unenhanced_sommerfeld_coefficient_mJ_per_K2_per_mol_of_atoms": 0.85, "density_g_per_cm3": 4.03, "volume_Å3_per_atom": 17.24, "magnetic_order": "ferromagnetic", "kind_of_order_is_decided_in_this_method": true, "net_moment_μB_per_formula_unit": 0.91, "dimensions_of_bonding": 3, "is_polar": false, "nearest_neighbours_Å": {"Cu–S": 2.24, "Co–S": 2.35, "Ti–S": 2.43}, "neighbours": {"Cu": "4 S (1 at 2.24 and 3 at 2.25 Å) [CuS₄ tetrahedron]", "Co": "6 S at 2.35 Å [CoS₆ octahedron]", "Ti": "6 S at 2.43 Å [TiS₆ octahedron, angles 84 to 96°]", "S1": "1 Cu at 2.24 Å and 3 Ti at 2.43 Å", "S2": "1 Cu at 2.25 Å, 1 Co at 2.35 Å and 2 Ti at 2.43 Å"}, "shortest_distances_of_other_pairs_Å": {"Ti–Ti": 3.48, "Co–Ti": 3.51}, "lowest_mixture_of_other_formulas": [{"formula": "CuTi2S4", "space_group": "Fd-3m", "share_of_atoms": 0.75, "formation_energy_eV_per_atom": -1.359, "structure_is_from": "the Materials Project"}, {"formula": "CuCo2S4", "space_group": "Fd-3m", "share_of_atoms": 0.25, "formation_energy_eV_per_atom": -0.516, "structure_is_from": "the Materials Project"}], "energy_above_that_mixture_meV_per_atom": 25}, "notes_on_the_results": {"notes": ["Through its 4 S, Cu shares corners with 3 Co and 9 Ti. Through its 6 S, Co shares edges with 6 Ti, and corners with 6 Cu. Through its 6 S, Ti shares edges with 2 Co and 4 Ti, and corners with 6 Cu.", "The formation energy is relative to fcc Cu, ferromagnetic fcc Co (lower in r²SCAN than its usual form), ω-Ti (lower in r²SCAN than its usual form) and orthorhombic S₈."]}, "run_times": {"relaxation_and_ground_state": ["The learned potential PET-OMat, first guess at the structure, which DFT may not use (14 atoms): 12 s on 4 vCPUs (AMD EPYC).", "r²SCAN single point, 3 runs (14 atoms): from 15 s (6×6×6 k-mesh, light settings) to 20 s (108 k-points, spin-polarised, light settings) on 4 vCPUs, summing to 53 s.", "r²SCAN single point, 15 runs (spin-polarised): from 9 s (14 atoms, 108 k-points, light settings) to 1.8 min (56 atoms, 128 k-points) on 16 vCPUs (AMD EPYC), summing to 8.3 min.", "r²SCAN relaxation, 5 runs (spin-polarised): from 14 s (14 atoms, 196 k-points, 5 steps) to 68 s (28 atoms, 72 k-points, 6 steps) on 16 vCPUs (AMD EPYC), summing to 3.5 min.", "r²SCAN single point, 2 runs (spin-polarised, light settings): 16 s (14 atoms, 6×6×6 k-mesh) and 25 s (28 atoms, 108 k-points) on 16 vCPUs (AMD EPYC).", "r²SCAN single point with band energies (14 atoms, 7×7×7 k-mesh, bands at 111 k-points, spin-polarised): 27 s on 16 vCPUs (AMD EPYC).", "Together these used 3.5 vCPU-hours."]}}